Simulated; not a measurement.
{"material": "amorphous Nb₇₂Ti₁₂Bi₉Zr₇ oxide", "family": "optical oxide films and glasses", "design": {"base": "Nb", "second": "Ti", "second_percent": 12, "third": "Bi", "third_percent": 9, "fourth": "Zr", "fourth_percent": 7}, "nominal_atomic_percent": {"Bi": 2.71, "Nb": 21.72, "O": 69.83, "Ti": 3.62, "Zr": 2.11}, "method": "One cell of this glass, which learned potentials quenched from the melt and DFT then relaxed. One cell's values scatter about the glass's. Springs kept the hot anions from pairing. So fast a quench leaves more disorder than a real glass has, and the composition may really crystallise or unmix. VASP then calculated the cells in r²SCAN+rVV10 at one k-point, without spin. A cell counts as relaxed if no force is over 0.15 eV/Å. A learned potential proposes how the ions follow a strain or a field, and directions in which it slides are pinned. That can leave one cell's modulus a fifth too high. The moduli are Voigt's averages, an upper bound. Neighbours are counted within 1.32 times the cation's usual distance to its three nearest anions, and their means are over the cations. The mean bond length averages each kind of bond's median. The formation energy is from the elements' crystals and molecules, whose runs had their own cutoff and k-meshes, with no correction. The electrons' responses are plain r²SCAN's. The spectrum is of independent electrons on a finer mesh, with the empty bands raised by HSE06's shift. Tauc's line is fitted where α is 30,000 to 200,000 per cm, and no gap is given where it ends well below the cells' lowest transitions. The index is at 633 nm, from ε∞ in a finite field, with that spectrum's dispersion.", "check_against_measurements": {"summary": "Against measurements on dense films and bulk glasses of oxides and oxynitrides, this method's mean error, and its root-mean-square error in a change, were: density 1% low and 5% (45 cases); Young's modulus 18% low and 21% (29 cases); index 1% high and 3% (34 cases); dielectric constant κ 3% low and 37% (76 cases); Tauc gap 13% low and 23% (31 cases, and 1 with no value). Over amorphous materials of all sorts, they were 1% high and 2% for 50 bond lengths, and 1% high and 13% for 53 coordination numbers. No formation energy or thermal conductivity was compared.", "properties": {"density": {"bar": "met", "least_change_taken_as_resolved": "12%"}, "Young's modulus": {"bar": "missed, with an error in a change of 21% (23% among films), against a bar of 11% and 64% for predicting no change", "least_change_taken_as_resolved": "26%"}, "refractive index": {"bar": "missed, with an error in a change of 4.1% among films, against a bar of 3.5% and 19% for predicting no change", "least_change_taken_as_resolved": "7%"}, "dielectric constant κ": {"bar": "missed, with an error in a change of 37% (45% among films), against a bar of 15% and 90% for predicting no change", "least_change_taken_as_resolved": "57%"}, "Tauc gap": {"bar": "missed, with an error in a change of 23%, against a bar of 9% and 39% for predicting no change", "least_change_taken_as_resolved": "26%"}, "mean bond length": {"bar": "missed, with an error in a change of 2.7% among films, against a bar of 2% and 22% for predicting no change", "least_change_taken_as_resolved": "4%"}, "mean coordination number": {"bar": "missed, with an error in a change of 13% (15% among films), against a bar of 10% and 69% for predicting no change", "least_change_taken_as_resolved": "17%"}}}, "atoms_in_the_cell": {"Bi": 3, "Nb": 21, "O": 67, "Ti": 3, "Zr": 2}, "density_g_per_cm3": 4.51, "youngs_modulus_gpa": 68.806, "mean_coordination": 5.621, "mean_bond_length_angstrom": 2.027, "formation_energy_ev_per_atom": -2.806, "static_dielectric_constant": 19.596, "refractive_index": 2.146, "tauc_gap_ev": 4.085, "bulk_modulus_gpa": 55.945, "shear_modulus_gpa": 26.566, "electronic_dielectric_constant": 4.365, "hse06_gap_between_levels_at_gamma_ev": 3.957, "failures": [], "structure_from_the_learned_potential": {"cubic_cell_side_angstrom": 11.414, "positions_angstrom": {"Bi": [[5.433, 6.948, 8.922], [2.81, 6.807, 3.591], [6.74, 9.074, 5.495]], "Nb": [[4.8, 3.527, 8.643], [8.487, 3.525, 5.74], [2.392, 10.45, 4.404], [2.068, 8.042, 9.172], [8.016, 0.585, 3.532], [10.544, 7.542, 4.637], [11.122, 5.638, 7.593], [10.951, 7.528, 0.794], [9.157, 3.73, 8.873], [7.498, 8.86, 10.758], [0.038, 1.447, 4.325], [7.256, 0.921, 7.314], [8.336, 8.434, 2.397], [5.618, 5.903, 5.612], [10.198, 1.955, 0.647], [4.482, 3.553, 0.209], [1.392, 3.012, 9.763], [2.418, 6.173, 0.247], [2.444, 4.093, 5.415], [9.471, 0.113, 9.359], [6.148, 3.391, 2.843]], "O": [[10.772, 10.594, 8.176], [0.728, 7.121, 8.167], [7.547, 7.003, 10.654], [1.617, 5.145, 10.429], [0.974, 11.405, 3.512], [2.969, 3.341, 8.521], [6.48, 4.311, 1.164], [3.715, 5.272, 1.168], [4.611, 2.737, 1.927], [7.853, 6.756, 1.977], [7.024, 9.234, 1.127], [9.316, 0.995, 7.527], [8.43, 8.028, 4.352], [2.85, 2.893, 11.164], [10.225, 5.564, 3.52], [9.723, 5.649, 8.855], [3.236, 7.578, 10.728], [3.793, 0.215, 4.633], [7.407, 5.027, 5.712], [9.423, 2.218, 10.039], [5.548, 2.003, 7.623], [3.926, 2.915, 5.714], [6.392, 1.544, 3.338], [1.969, 9.927, 6.103], [8.83, 9.796, 9.756], [4.612, 4.921, 10.099], [10.999, 2.26, 2.485], [1.987, 9.833, 9.019], [3.516, 7.554, 8.145], [8.074, 3.669, 3.559], [7.847, 4.381, 10.032], [7.796, 3.026, 7.646], [10.265, 0.264, 11.145], [5.453, 4.513, 4.058], [10.538, 9.216, 5.564], [9.864, 4.033, 6.949], [10.215, 6.491, 6.196], [6.233, 7.357, 6.884], [5.879, 11.368, 6.335], [5.355, 4.969, 7.566], [1.27, 6.813, 1.679], [1.449, 2.436, 4.888], [9.265, 3.658, 1.126], [7.516, 0.429, 9.104], [1.168, 4.727, 6.642], [8.777, 0.962, 1.934], [0.174, 0.548, 6.116], [5.397, 2.589, 10.273], [2.032, 4.716, 3.765], [7.744, 1.759, 5.464], [8.183, 10.449, 6.582], [1.101, 1.328, 9.098], [2.951, 9.063, 3.388], [10.382, 8.162, 2.727], [3.66, 5.732, 5.594], [6.04, 9.023, 9.689], [0.944, 7.342, 4.53], [9.41, 8.672, 0.639], [10.104, 6.009, 0.388], [0.635, 7.908, 10.775], [0.315, 2.674, 11.376], [5.615, 7.236, 4.39], [3.12, 0.714, 7.302], [9.692, 0.329, 4.549], [11.328, 3.82, 8.896], [7.549, 10.216, 3.431], [10.16, 3.032, 4.705]], "Ti": [[9.868, 3.944, 3.033], [9.994, 10.811, 6.34], [4.367, 1.161, 6.18]], "Zr": [[8.086, 5.326, 0.36], [1.385, 11.251, 7.691]]}}, "structure_relaxed_by_dft": {"cubic_cell_side_angstrom": 11.355, "positions_angstrom": {"Bi": [[5.401, 6.904, 8.91], [2.832, 6.744, 3.551], [6.685, 9.059, 5.471]], "Nb": [[4.756, 3.498, 8.57], [8.436, 3.505, 5.702], [2.392, 10.387, 4.351], [2.091, 8.013, 9.095], [7.946, 0.609, 3.534], [10.505, 7.502, 4.619], [11.055, 5.623, 7.578], [10.907, 7.521, 0.791], [9.094, 3.695, 8.829], [7.456, 8.831, 10.695], [0.055, 1.437, 4.303], [7.219, 0.906, 7.311], [8.268, 8.391, 2.392], [5.592, 5.911, 5.588], [10.154, 1.927, 0.65], [4.472, 3.503, 0.202], [1.376, 2.994, 9.713], [2.4, 6.152, 0.216], [2.438, 4.078, 5.413], [9.479, 0.109, 9.31], [6.09, 3.366, 2.846]], "O": [[10.734, 10.51, 8.116], [0.716, 7.116, 8.119], [7.482, 6.969, 10.59], [1.607, 5.109, 10.339], [0.943, 11.309, 3.477], [2.911, 3.33, 8.445], [6.441, 4.25, 1.149], [3.676, 5.22, 1.145], [4.564, 2.696, 1.921], [7.774, 6.708, 1.976], [6.956, 9.189, 1.126], [9.291, 1.028, 7.513], [8.383, 7.989, 4.343], [2.841, 2.834, 11.087], [10.16, 5.547, 3.516], [9.64, 5.612, 8.842], [3.293, 7.508, 10.617], [3.767, 0.248, 4.563], [7.372, 5.016, 5.654], [9.372, 2.182, 10.023], [5.526, 1.955, 7.599], [3.968, 2.948, 5.725], [6.297, 1.528, 3.388], [1.966, 9.865, 6.054], [8.813, 9.757, 9.702], [4.589, 4.872, 10.033], [10.951, 2.256, 2.483], [2.03, 9.813, 8.995], [3.511, 7.531, 8.034], [8.023, 3.603, 3.539], [7.77, 4.33, 9.984], [7.718, 3.012, 7.597], [10.279, 0.244, 11.117], [5.404, 4.526, 4.026], [10.503, 9.188, 5.526], [9.79, 4.022, 6.929], [10.145, 6.466, 6.177], [6.25, 7.306, 6.859], [5.845, 11.3, 6.282], [5.32, 4.942, 7.51], [1.274, 6.764, 1.676], [1.485, 2.4, 4.871], [9.227, 3.66, 1.124], [7.491, 0.424, 9.089], [1.135, 4.697, 6.622], [8.684, 1.004, 1.923], [0.175, 0.56, 6.092], [5.378, 2.549, 10.196], [2.023, 4.66, 3.753], [7.714, 1.73, 5.443], [8.144, 10.392, 6.591], [1.032, 1.306, 9.062], [2.996, 8.998, 3.37], [10.313, 8.122, 2.711], [3.622, 5.739, 5.57], [6.006, 9.011, 9.624], [0.961, 7.3, 4.514], [9.338, 8.636, 0.632], [10.061, 6.001, 0.379], [0.707, 7.84, 10.729], [0.32, 2.688, 11.344], [5.537, 7.24, 4.354], [3.115, 0.747, 7.259], [9.646, 0.326, 4.515], [11.243, 3.797, 8.851], [7.488, 10.174, 3.438], [10.12, 3.025, 4.693]], "Ti": [[9.823, 3.926, 3.011], [9.943, 10.76, 6.288], [4.356, 1.164, 6.11]], "Zr": [[8.044, 5.296, 0.358], [1.406, 11.19, 7.647]]}}, "run_times": ["melt and quench on the learned potential PET-MAD-S 1.6 (with VASP's single points, to correct its pressure), 6 runs (96 to 100 atoms): 4,940 to 8,514 s each on 4 vCPUs (AMD EPYC, Intel Xeon).", "r²SCAN+rVV10 relaxation in VASP, 6 runs (96 to 100 atoms): 373 to 3,904 s each on 16 vCPUs (AMD EPYC, Intel Xeon).", "r²SCAN response to a field in VASP, 4 runs (96 to 100 atoms): 2,421 to 4,900 s each on 16 vCPUs (AMD EPYC, Intel Xeon).", "r²SCAN response to a field in VASP (again, by damped steps, as the Born charges had missed their sum rule), 3 runs (96 to 100 atoms): 5,346 to 8,415 s each on 16 vCPUs (AMD EPYC, Intel Xeon).", "r²SCAN+rVV10 force constants in VASP, 4 runs (96 to 100 atoms): 637 to 1,127 s each on 16 vCPUs (AMD EPYC, Intel Xeon).", "r²SCAN+rVV10 elastic constants in VASP, 6 runs (96 to 100 atoms): 1,340 to 1,850 s each on 16 vCPUs (AMD EPYC, Intel Xeon).", "HSE06 levels in VASP, 4 runs (96 to 100 atoms): 147 to 383 s each on 16 vCPUs (AMD EPYC, Intel Xeon).", "r²SCAN optical spectrum in VASP, 4 runs (96 to 100 atoms): 785 to 1,352 s each on 16 vCPUs (AMD EPYC, Intel Xeon)."]}